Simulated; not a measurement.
{"formula": "La3Cu4Si4", "space_group": "Immm", "property": "optical response and colour of a metal", "method": {"name": "r²SCAN", "program": "dft", "known_error": "In our tests on 21 metals, its reflectance near 633 nm missed the measured one by 4 percentage points in the median, but by 19 to 28 in copper, TiN and AuAl₂, and in an earlier test by 38 in VN."}, "notes": ["The spectrum is that of independent particles, without local fields or spin–orbit coupling. The free electrons' damping isn't calculated, but taken as 0.1 eV. The transitions between bands are smeared by 0.1 eV, and their lifetimes, which would smooth peaks and dips, are left out.", "A reflectance is a flat surface's at normal incidence, and the colour is that of its mirror reflection in daylight. They and ε are means over polarisations. The film is free-standing and has that mean ε, and the sunlight is AM1.5G. The sphere is far smaller than the wavelength, and a value for a range is a mean over photon energy.", "r²SCAN puts the filled d bands of Cu too high, so any transitions from them begin too low, in a true metal by some tenths of an eV. r²SCAN misplaces the f levels of La, so the transitions from or to them are unreliable.", "The lowest plasmon is taken as the first energy at which ε₁ rises through zero with an ε₂ under 2, or under 5 if that zero is sharp. The strongest peak of energy loss can lie far higher. Over 8 eV ε₁ often grazes zero, so the plasmon can be many eV wide, and another zero could have counted. Its energy hasn't been tested against measurement."], "values": {"unscreened_plasma_energy_of_free_electrons_eV": 2.65, "least_unscreened_plasma_energy_over_polarisations_eV": 2.15, "polarisation_of_plasmon_and_onset": "along a", "lowest_plasmon_eV": 14.25, "interband_onset_eV": null, "reflectance_percent": {"450 nm": 50, "550 nm": 49, "633 nm": 48, "650 nm": 48}, "permittivity_at_633_nm": {"ε1": 9.1, "ε2": 19}, "interband_ε2": {"0.5 eV": 25, "0.75 eV": 13, "1 eV": 15, "1.25 eV": 23, "1.5 eV": 22, "2 eV": 19, "3 eV": 17, "5 eV": 9.3}, "colour_CIELAB": {"L*": 75, "a*": 0, "b*": -1, "C*": 1}, "sunlight_absorbed_by_an_opaque_piece_percent": 50, "daylight_through_a_10_nm_film_percent": 23, "width_of_hyperbolic_range_eV": 0.0, "absorption_of_a_small_sphere_in_water_um2_per_um3": {"400 to 700 nm": 12, "700 to 1350 nm": 4.4}, "mean_interband_ε2_from_800_to_2500_nm": 19}, "structure": {"cell": {"a": 4.366, "b": 6.711, "c": 14.359}, "sites": [["La", "2a", 0, 0, 0], ["La", "4j", 0.5, 0, 0.3634], ["Cu", "8l", 0, 0.3176, 0.3389], ["Si", "4h", 0, 0.1775, 0.5], ["Si", "4i", 0, 0, 0.2145]], "relaxed_in": "r²SCAN", "starting_structure": "a guess, made by putting other elements into a known structure and scaling its cell"}, "ground_state": {"method": "r²SCAN", "program": "dft", "energy_above_hull_meV_per_atom": 93, "magnetic_order": "none"}, "notes_on_the_results": {"notes": ["The free electrons' plasma energy is 2.65 eV (3.3 along a, 2.3 along b and 2.2 along c). The plasmon is given for light polarised along a, where the crystal conducts best. That polarisation's ε₁ first rises through zero at 0.74 eV, but with an ε₂ of 15 that is too damped to count as a plasmon. The lowest zero that is sharp, or has little loss, is the plasmon at 14.25 eV.", "Up to 8 eV, the mean ε₂ of the transitions between bands has a local peak of 25 at 1.4 eV. For light polarised along a, the ε₂ of the transitions between bands is already over 1 at 0.3 eV, the lowest energy that is looked at, so no onset is given. A clear window, in which it stays under 1 just above the plasmon, is looked for only where the plasmon lies under 5 eV.", "The absorption of a small sphere of it in water has no strong, clear peak between 0.5 and 5 eV, but rises to 52 μm² per μm³ by 5 eV. The sphere's plasmon needs ε₁ near −3.5 and a small ε₂.", "From 3.97 eV to 4.65 eV, ε₁ is negative for one polarisation and positive for another, and that is the widest of several such stretches. But to count as hyperbolic it has to be larger in size than ε₂ in both, and no such range is 0.05 eV wide. Within that stretch it comes nearest at 4.26 eV, where ε is 1.2 + 9.0i along a, −1.0 + 8.0i along b and −1.0 + 9.7i along c.", "The remaining notes are on the crystal's structure and ground state.", "The crystal lies 93 meV per atom above another structure of this formula, one from Alexandria in space group Immm too but with its atoms arranged differently."]}, "run_times": {"this_property": ["r²SCAN single point with independent-particle optics (11 atoms, 320 k-points, 160-point k-mesh for the optics, 161 bands, k·p interpolation between the k-points): 1.9 min on 4 vCPUs (AMD EPYC)."]}}